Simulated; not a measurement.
{"formula": "C19H11NO3", "space_group": "P-1", "property": "relaxed structure and formation energy", "method": {"name": "r²SCAN+rVV10", "program": "dft", "known_error": "On molecular and organic crystals with hydrogen in our tests, none with a Hubbard U, it put 14 formation energies 0.1 eV per atom below their measured enthalpies, and made volumes 5% too small, on average. Its competing phases and elements may have used any of our builds. Put on one zero, their energies agreed within 0.13 meV per atom in nine of ten, but about one magnetic run in fifty ended in another state."}, "notes": ["The hull is built from a list of measured and predicted phases of these elements, in the same method. Most of those were relaxed by a learned potential and then loosely by DFT, which in a few left the potential's cell as it was.", "The formation energy leaves out zero-point energy, which matters with so much hydrogen.", "The cohesive energy is relative to free atoms, and not to free molecules.", "An organic compound can lie far above the hull and still keep, since its bonds change only over high barriers.", "The groups are judged by their atoms' distances, and leave out bonds to metals.", "A label such as C1 counts that element's sites, in the structure's order.", "The formation energy is relative to graphite, H₂ molecules, O₂ molecules and N₂ molecules.", "Our list of phases has no other structure of this formula, so none was compared.", "In a crystal of molecules, the gap in r²SCAN+rVV10 was typically 35 to 45% narrower than by G₀W₀ in our tests."], "structure": {"cell": {"a": 7.094, "b": 9.607, "c": 10.305, "alpha": 70.12, "beta": 83.72, "gamma": 77.84}, "sites": [["C", "2i", 0.0638, 0.4459, 0.2974], ["C", "2i", 0.1271, 0.4692, 0.1604], ["C", "2i", 0.1581, 0.1008, 0.0782], ["C", "2i", 0.1697, 0.9626, 0.3269], ["C", "2i", 0.1766, 0.3442, 0.405], ["C", "2i", 0.1965, 0.106, 0.944], ["C", "2i", 0.2118, 0.9653, 0.1892], ["C", "2i", 0.2167, 0.832, 0.4354], ["C", "2i", 0.2897, 0.9735, 0.9179], ["C", "2i", 0.3044, 0.3867, 0.1349], ["C", "2i", 0.3058, 0.6976, 0.4102], ["C", "2i", 0.3069, 0.8285, 0.1641], ["C", "2i", 0.3344, 0.9514, 0.7845], ["C", "2i", 0.3442, 0.8386, 0.0239], ["C", "2i", 0.3502, 0.6952, 0.2777], ["C", "2i", 0.3571, 0.2649, 0.3789], ["C", "2i", 0.3933, 0.3732, 0.0027], ["C", "2i", 0.3972, 0.779, 0.8168], ["C", "2i", 0.4178, 0.2872, 0.2424], ["H", "2i", 0.0396, 0.5476, 0.0768], ["H", "2i", 0.0756, 0.4933, 0.6796], ["H", "2i", 0.0801, 0.1982, 0.1041], ["H", "2i", 0.0987, 0.0662, 0.3452], ["H", "2i", 0.1228, 0.3241, 0.5112], ["H", "2i", 0.156, 0.208, 0.8579], ["H", "2i", 0.186, 0.8317, 0.5409], ["H", "2i", 0.257, 0.6244, 0.8189], ["H", "2i", 0.3401, 0.5946, 0.4967], ["H", "2i", 0.4193, 0.5919, 0.2589], ["H", "2i", 0.4418, 0.1851, 0.463], ["O", "2i", 0.2344, 0.7352, 0.7878], ["O", "2i", 0.3126, 0.042, 0.6696], ["O", "2i", 0.3242, 0.4304, 0.8882], ["N", "2i", 0.4308, 0.7241, 0.9677]], "relaxed_in": "r²SCAN+rVV10", "before_relaxation": {"source": "a measured one from the Crystallography Open Database", "space_group": "P-1", "cell": {"a": 7.325, "b": 9.792, "c": 10.453, "alpha": 70.4, "beta": 82.5, "gamma": 75.86}, "sites": [["C", "2i", 0.0642, 0.4417, 0.3011], ["C", "2i", 0.1256, 0.4634, 0.166], ["C", "2i", 0.1599, 0.0981, 0.0767], ["C", "2i", 0.1701, 0.9614, 0.3229], ["C", "2i", 0.1763, 0.344, 0.4061], ["C", "2i", 0.1982, 0.1029, 0.9446], ["C", "2i", 0.2119, 0.9646, 0.1855], ["C", "2i", 0.2156, 0.8347, 0.427], ["C", "2i", 0.291, 0.9708, 0.9176], ["C", "2i", 0.3022, 0.3834, 0.1397], ["C", "2i", 0.3028, 0.701, 0.4017], ["C", "2i", 0.3056, 0.8291, 0.16], ["C", "2i", 0.3381, 0.9476, 0.7851], ["C", "2i", 0.3433, 0.839, 0.021], ["C", "2i", 0.3473, 0.6975, 0.2712], ["C", "2i", 0.3548, 0.2667, 0.3793], ["C", "2i", 0.3929, 0.3706, 0.0076], ["C", "2i", 0.401, 0.7778, 0.816], ["C", "2i", 0.4152, 0.2878, 0.2439], ["H", "2i", 0.0512, 0.5289, 0.0958], ["H", "2i", 0.054, 0.5065, 0.6779], ["H", "2i", 0.0981, 0.1843, 0.0963], ["H", "2i", 0.1102, 0.0485, 0.3415], ["H", "2i", 0.1306, 0.3303, 0.4958], ["H", "2i", 0.164, 0.1909, 0.8742], ["H", "2i", 0.189, 0.8359, 0.5161], ["H", "2i", 0.268, 0.63, 0.817], ["H", "2i", 0.3306, 0.614, 0.4742], ["H", "2i", 0.4051, 0.6082, 0.2558], ["H", "2i", 0.431, 0.2032, 0.4493], ["O", "2i", 0.2445, 0.7363, 0.7866], ["O", "2i", 0.3211, 0.0364, 0.6728], ["O", "2i", 0.3262, 0.4266, 0.8961], ["N", "2i", 0.4308, 0.7231, 0.9647]]}}, "values": {"formation_energy_eV_per_atom": -0.125, "energy_above_hull_meV_per_atom": 221, "cohesive_energy_eV_per_atom": 5.58, "band_gap_eV": 2.21, "gap_is_direct": false, "least_direct_gap_eV": 2.24, "density_g_per_cm3": 1.55, "volume_Å3_per_atom": 9.49, "magnetic_order": "none", "covalent_groups_of_non_metals_per_formula_unit": {"C19H11NO3": 1}, "dimensions_of_bonding": 0, "is_polar": false, "nearest_neighbours_Å": {"H–O": 0.98, "C–H": 1.08, "C–O": 1.21, "C–C": 1.37, "C–N": 1.39}, "neighbours": {"C1, C2, C3, C4, C5, C6, C8, C11, C15 and C16": "1 H at 1.08 to 1.09 Å and 2 C at 1.37 to 1.42 Å (C–C–C 118 to 121°)", "C7, C9, C10, C12 and C19": "3 C at 1.38 to 1.50 Å", "C13": "1 O at 1.21 Å and 2 C at 1.45 and 1.55 Å", "C14": "2 C at 1.39 and 1.41 Å and 1 N at 1.41 Å", "C17": "1 O at 1.23 Å, 1 N at 1.39 Å and 1 C at 1.47 Å", "C18": "1 O at 1.40 Å, 1 N at 1.49 Å and 2 C at 1.50 and 1.55 Å", "H1, H2, H3, H4, H5, H6, H7, H9, H10 and H11": "1 C at 1.08 to 1.09 Å", "H8": "1 O at 0.98 Å, facing 1 O at 1.73 Å (O–H···O 171°)", "O1": "1 H at 0.98 Å and 1 C at 1.40 Å", "O2 and O3": "1 C at 1.21 to 1.23 Å", "N": "3 C (1 at 1.39, 1 at 1.41 and 1 at 1.49 Å)"}, "lowest_mixture_of_other_formulas": [{"formula": "C", "share_of_atoms": 0.544}, {"formula": "NH3·H2O", "space_group": "Pbca", "share_of_atoms": 0.206, "formation_energy_eV_per_atom": -0.675}, {"formula": "H2O", "space_group": "R-3", "share_of_atoms": 0.176, "formation_energy_eV_per_atom": -1.067, "structure_is_from": "the Materials Project"}, {"formula": "CH4", "space_group": "I-43m", "share_of_atoms": 0.073, "formation_energy_eV_per_atom": -0.258, "structure_is_from": "the Materials Project"}], "energy_above_that_mixture_meV_per_atom": 221}, "measured": ["Measured at 298 K: a = 7.325 Å, b = 9.792 Å, c = 10.453 Å, α = 70.40°, β = 82.50° and γ = 75.86° (Hashemian and Notash, Acta Crystallographica E, 2011; COD 2229551). The relaxed volume is 5.7% smaller. In the measured cell, the relaxed fractional coordinates put every atom but H within 0.09 Å of its measured place, and every H within 0.26 Å. A measured place of H is often rough, above all where it was found with X-rays, which hardly see H and put it too near the atom that it is bonded to."], "notes_on_the_results": {"notes": ["DFT reaches this structure both by itself and after a learned potential has taken the relaxation's first steps. No distortion of lower symmetry was looked for, except any that an order of spins or orbitals brings, so the crystal may be unstable against one.", "Its volume ends 6% smaller than in the measured structure from which it began. The calculation leaves out thermal and zero-point expansion.", "The strongest bonds, judged by their lengths, form separate C₁₉H₁₁O₃N groups, and the shortest contact between those is H–O at 1.73 Å. Between atoms other than H it is O–O at 2.71 Å.", "No moments survive from a start with parallel spins.", "The band gap is indirect, from a point near k = (−0.03, 0.23, 0.27) to the zone-boundary point k = (0.5, 0.5, 0.5). The least direct gap lies at a point near k = (0.02, 0.09, 0.23). Here k is in the reciprocal axes of the conventional cell."]}, "run_times": {"relaxation_and_ground_state": ["The learned potential PET-MAD, first guess at the structure, which DFT may not use (68 atoms): 55 s on 4 vCPUs (AMD EPYC).", "r²SCAN+rVV10 single point, 2 runs (68 atoms, 18 k-points, spin-polarised): 21 to 25 s each on 16 vCPUs (Intel Xeon).", "r²SCAN+rVV10 relaxation, 4 runs (68 atoms): from 16 s (12 k-points, 12 steps) to 2.5 min (18 k-points, 15 steps) on 16 vCPUs, summing to 3.6 min.", "r²SCAN+rVV10 single point with band energies, 2 runs (68 atoms, 18 k-points): 25 s (bands at 54 k-points) and 28 s (bands at 77 k-points) on 16 vCPUs (Intel Xeon).", "Together these used 88 vCPU-minutes."]}}